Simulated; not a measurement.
{"formula": "BiSbTe3", "space_group": "P2_1/m", "property": "lattice thermal conductivity", "of": {"temperature_K": 600}, "method": {"name": "the phonons' Boltzmann equation with three-phonon, four-phonon and isotope scattering, and wave-like tunnelling between branches, on forces from r²SCAN+rVV10", "program": "The DFT code, phono3py 4.13 and FourPhonon 1.3, with our own scripts for the force constants", "known_error": "In our tests near 300 K, some in PBEsol, crystals that were too anharmonic for this method or had imaginary modes came out at 0.3 to 4 times the measured value."}, "notes": ["Bi and Sb are ordered here on sites with like surroundings, over which a real sample may mix them at random. The conductivity is the ordered model's. Scattering by disorder is left out, so the disordered alloy's may be several times lower, above all where it mixes unlike masses.", "An element's sites are numbered in the order in which the structure lists them.", "Wavevectors q are in the reciprocal axes of the conventional cell.", "The vibrations are calculated without spin–orbit coupling, which can shift them with such heavy atoms.", "The remaining notes are on the crystal's structure and ground state.", "The ground state's two gaps alone don't show whether spin–orbit coupling has inverted the bands.", "Without spin–orbit coupling, the gap in r²SCAN+rVV10 of a compound of Pb, Bi or Po can be far wider than the real one, as it is in PbTe and Bi₂Te₃.", "With spin–orbit coupling a gap in r²SCAN+rVV10 is usually too narrow, unless the bands are inverted, so it needn't be nearer the real one than the gap without."], "caution": "Some of these results are doubtful; see the notes after them.", "values": {"conductivity_W_per_m_K": null}, "structure": {"cell": {"a": 7.435, "b": 4.305, "c": 11.295, "beta": 100.95}, "sites": [["Bi", "2e", 0.1388, 0.25, 0.1425], ["Sb", "2e", 0.2649, 0.25, 0.5002], ["Te", "2e", 0.5365, 0.25, 0.3373], ["Te", "2e", 0.7418, 0.25, 0.0193], ["Te", "2e", 0.9635, 0.25, 0.6655]], "relaxed_in": "r²SCAN+rVV10", "starting_structure": "a calculated one from the Alexandria database"}, "ground_state": {"method": "r²SCAN+rVV10", "program": "dft", "energy_above_hull_meV_per_atom": 40, "magnetic_order": "none"}, "notes_on_the_results": {"notes": ["The conductivity isn't settled, since in displacements as large as thermal motion's at 600 K the cubic forces are 31.4% of the harmonic ones, and we trust force constants of the lattice at rest only up to 30%. The fitted force constants give no imaginary phonon.", "Its phonons' widths are on average 12.1% of their frequencies, where we trust this perturbation theory only up to 8%. The solution itself came to 0.47 W/(m K), as a mean over directions. That and the figures below may be far off, and count as no values. In our tests, crystals that were too anharmonic mostly came out at 0.4 to 0.9 times their measured conductivities, but CuI at 4 times. The force constants were fitted to the forces in 142 randomly displaced supercells, with Born charges found by perturbation theory with r²SCAN.", "By direction, the solution came to 0.38 W/(m K) along a, 0.61 along b and 0.40 along c, and its principal values are 0.34, 0.45 and 0.61. The lowest lies 34° from a.", "The heat capacity is 1.16 MJ/(m³ K). In displacements as large as classical thermal motion's, the cubic forces are 31% of the harmonic ones. The strongest bonds set that figure, which says little of a loosely held atom. Over all the modes, most of which carry little heat, the phonons' widths are on average 12.1% of their frequencies. Four-phonon collisions make 17% of the scattering of those that carry the heat.", "Half of the heat is carried by phonons below 19 cm⁻¹, and nine tenths below 85, in a spectrum that reaches 169. Half is carried by free paths of over 9.5 nm, in modes that hold 0.69% of the heat capacity. Half is carried by phonons that are faster than 1.2 km/s, and half by those that live longer than 7.2 ps. These medians follow whichever modes still carry the heat, so more scattering can raise them.", "By frequency, in steps of 20 cm⁻¹ from zero, the shares of the heat are 55, 20, 9, 4, 4 and 3%, with 5% above 120. By branch, counted from the lowest at each wavevector, the first 6 carry 25, 24, 20, 5, 3 and 2%, and the other 24 together 21%.", "These are the 8 modes with the largest shares of the heat on this mesh of 945 wavevectors, each with its number of equivalent wavevectors, its frequency, speed and lifetime, and their joint share: branch 3 at q = (0, 1/15, 0), ×2, 15 cm⁻¹, 2.8 km/s, 18 ps, 2.7%; branch 1 at q = (0, 1/15, 0), ×2, 6 cm⁻¹, 1.2 km/s, 100 ps, 2.6%; branch 3 at q = (1/9, 0, 0), ×2, 12 cm⁻¹, 2.2 km/s, 28 ps, 2.3%; branch 3 at q = (0, 0, 1/7), ×2, 11 cm⁻¹, 2.5 km/s, 25 ps, 2.2%; branch 2 at q = (1/9, 0, 0), ×2, 7 cm⁻¹, 1.5 km/s, 58 ps, 2.2%; branch 2 at q = (1/9, 0, −1/7), ×2, 7 cm⁻¹, 1.2 km/s, 86 ps, 1.9%; branch 2 at q = (0, 1/15, 1/7), ×4, 11 cm⁻¹, 1.5 km/s, 26 ps, 1.7%; branch 1 at q = (1/9, 1/15, 0), ×4, 10 cm⁻¹, 1.4 km/s, 27 ps, 1.6%. The modes nearest Γ also stand for the longer waves that the mesh misses, so their shares, and those of the lowest frequencies, depend on the mesh. The four-phonon rates are sampled at random, so the lifetime and share of a mode that is scattered mostly that way can be far off.", "It would be 12% higher without four-phonon scattering, the same with one isotope of each element, and the same by relaxation times, which treat every collision as resisting the flow. Tunnelling between modes gives 41% of it, or 0.19 W/(m K), which is left out of the shares of the heat above. Our own correction for the longest sound waves, which phono3py's mesh samples poorly, gives 8% of the conductivity. In grains of 100 nm, whose walls scatter every phonon, it is 0.42 W/(m K), or 89% as much. Of the heat in those grains, tunnelling aside, half is carried below 22 cm⁻¹ and nine tenths below 96, and the lowest three branches carry 62%. With the bulk crystal's tunnelling, the conductivity within such a grain is 0.33 W/(m K) along a, 0.55 along b and 0.35 along c. Tunnelling isn't calculated again for the mean values without four-phonon scattering, with one isotope of each element and in grains, but is held at 0.19 W/(m K).", "By the fitted force constants, the lowest optical mode at Γ is 29 cm⁻¹, with 51% of its kinetic energy on Bi and 42% on Te (33% on Te2); and the lowest mode of the waves that double the cell, at q = (0, 0, 1/2), is 15 cm⁻¹, moving the atoms mostly along a, with 58% of its kinetic energy on Te (23% on Te3 and 21% on Te1), 27% on Sb and 15% on Bi. Under 40 cm⁻¹ the fit can be off by tens of cm⁻¹, and can hide a weak instability.", "At 600 K its phonons are strongly damped. Heat then also shifts their frequencies, which is left out, and can change the value by a third or more.", "A separate calculation of its harmonic spectrum, by frozen waves, found no imaginary mode at its own wavevectors.", "The remaining notes are on the crystal's structure and ground state.", "Another structure of this formula, one from the Materials Project in space group R3m, lies 34 meV per atom below the crystal."]}, "run_times": {"this_property": ["Drawing of randomly displaced supercells: 1 s on 4 vCPUs (AMD EPYC).", "r²SCAN+rVV10 single point, 146 runs: from 9 s (30 atoms, 8 k-points) to 38 s (50 atoms, 6 k-points) on 16 vCPUs (AMD EPYC), summing to 46 min.", "r²SCAN DFPT permittivity and Born charges with their ground state (10 atoms, 120 k-points, further k-points of its own for the field's response): 2.1 min on 16 vCPUs (AMD EPYC).", "phono3py and FourPhonon, phonon Boltzmann transport with three-phonon scattering and randomly sampled four-phonon processes, after a fit of force constants to given forces (10 atoms, 945 three-phonon q-points): 6.2 min on 16 vCPUs (AMD EPYC).", "Together these used 14 vCPU-hours."]}}